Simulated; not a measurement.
{"formula": "Hf4Co3Al16", "space_group": "P4/mmm", "property": "Bader charges", "method": {"name": "r²SCAN, with Bader's analysis of the density", "program": "our DFT code", "known_error": "In our tests on over 100 crystals, our DFT code's and VASP's mean charges of an element differed by 0.01 e in the median, and by about 0.3 e at most, in perchlorates, where our DFT code's match a calculation with all the electrons."}, "notes": ["Sites are numbered by element in the order of the structure's list, and are given only where an element's atoms differ by 0.05 e or more.", "A Bader charge is not an oxidation state: in a salt it's usually smaller, and in an alloy it also counts how the atoms share the space.", "Our own script averages the atoms' charges, and gives any maximum of the density on a bond between two like atoms of a non-metal or metalloid to those atoms.", "Electrons between the atoms, as in an electride, count as an atom's unless the density has a maximum there.", "The values leave out spin–orbit coupling.", "The remaining notes are on the crystal's structure and ground state.", "r²SCAN puts the magnetic metals Cr, Fe and Co too low in energy beside many of their compounds, so one that has been made can seem unstable, most of all where that element is among its competing phases."], "values": {"mean_charges_e": {"Hf": 1.02, "Co": -3.78, "Al": 0.45}, "charges_of_unlike_sites_e": {"Co1": -3.54, "Co2": -3.89, "Al1": -0.07, "Al2": -0.27, "Al3": 0.17, "Al4": 0.9}, "mean_basin_volumes_Å3": {"Hf": 16.3, "Co": 28.2, "Al": 13.4}}, "structure": {"cell": {"a": 5.827, "c": 10.742}, "sites": [["Hf", "4i", 0, 0.5, 0.1914], ["Co", "1a", 0, 0, 0], ["Co", "2e", 0, 0.5, 0.5], ["Al", "2g", 0, 0, 0.2136], ["Al", "2h", 0.5, 0.5, 0.195], ["Al", "4j", 0.2758, 0.2758, 0], ["Al", "8r", 0.2534, 0.2534, 0.3802]], "relaxed_in": "r²SCAN", "starting_structure": "a calculated one from the Alexandria database"}, "ground_state": {"method": "r²SCAN", "program": "our DFT code", "energy_above_hull_meV_per_atom": 64, "magnetic_order": "none"}, "run_times": {"this_property": ["Our DFT code, r²SCAN single point with Bader charges (23 atoms, 294 k-points): 18 s on 16 vCPUs (AMD EPYC)."]}}